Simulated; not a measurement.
{"formula": "BaCu2CoSe4", "space_group": "Ama2", "property": "orbital make-up of the electronic states", "method": {"name": "r²SCAN, with Löwdin's projections of the states", "program": "our DFT code", "known_error": "In our tests on 61 crystals, our DFT code and VASP agreed within 0.05 eV on a centre and 1 point on a share nine times in ten, but another choice of orbitals often changes a share by 10 to 60% of itself, and typically moves a centre by 0.1 eV, or by 0.3 for an early metal's d and 0.7 for a metal's p."}, "notes": ["Our DFT code projects the states on free atoms' orbitals, made orthogonal by Löwdin's method, and our own script averages over energy, so counts and shares are approximate.", "A shell's centre is the mean energy of the middle 80% of its filled states, over all its element's atoms, and its marks are the means around their 10% and 90% points. Its count includes its share of the bonds, so a formally empty shell has one too.", "Energies are from the Fermi level, and states are counted down to −12 eV, or −17 for Ba 5p and Se 4p. A shell may have gaps between its marks, so its centre is a mean and needn't be a level. Weight in a distant band can pull a mark far out, and the centre too.", "Densities of states are of both spins, and are converged to about 5%, except beside narrow peaks and in dips. Those at the Fermi level are averaged over about 0.1 eV, so beside a steep edge they take in its tail.", "The rest of the states lies in shells that aren't named, such as most elements' outer s, or in no orbital, as between the atoms. Most metals' empty p shells aren't projected on, so their neighbours' counts and shares take in part of that weight.", "The empty d shell of Ba is projected on for the shares, and not for the counts.", "The d shell of Ba is wide enough to take in part of the neighbours' states, so its weight at the Fermi level can be too high.", "These states are calculated without spin–orbit coupling, which would split Ba 5p and Se 4p.", "The remaining notes are on the crystal's structure and ground state.", "Without a U, r²SCAN can turn an insulating sulfide or selenide with moments into a metal, as r²SCAN did GaV₄S₈ in our tests, though most such metals had no gap in HSE06 either.", "r²SCAN can give a metal moments that are too large, or that the real one lacks, and can choose the wrong order."], "structure": {"cell": {"a": 10.532, "b": 11.459, "c": 6.505}, "sites": [["Ba", "4a", 0, 0, 0], ["Cu", "8c", 0.125, 0.2178, 0.4084], ["Co", "4b", 0.25, 0.3627, 0.9083], ["Se", "4b", 0.25, 0.0558, 0.294], ["Se", "4b", 0.25, 0.3773, 0.2643], ["Se", "8c", 0.0818, 0.2563, 0.7667]], "relaxed_in": "r²SCAN", "starting_structure": "a calculated one from the Open Quantum Materials Database"}, "values": {"filled_shells": {"Ba 5p": {"electrons_per_atom": 6.0, "centre_eV": -12.88, "lower_mark_eV": -13.7, "upper_mark_eV": -12.3}, "Cu 3d": {"electrons_per_atom": 9.6, "centre_eV": -2.57, "lower_mark_eV": -3.9, "upper_mark_eV": -1.1}, "Co 3d": {"electrons_per_atom": 7.5, "centre_eV": -2.5, "lower_mark_eV": -4.4, "upper_mark_eV": -0.5}, "Se 4p": {"electrons_per_atom": 4.9, "centre_eV": -2.87, "lower_mark_eV": -4.9, "upper_mark_eV": -0.6}}, "states_at_the_fermi_level_per_eV_per_atom": 0.61, "mean_states_per_eV_per_atom_in_ranges_from_the_fermi_level": {"−1.5 to 0 eV": 0.89, "−0.3 to 0 eV": 0.74, "0 to 0.3 eV": 0.55, "0 to 1.5 eV": 0.35}, "shares_at_the_fermi_level_percent": {"Se 4p": 53, "Cu 3d": 21, "Co 3d": 19, "Ba 5d": 2, "the rest": 4}, "states_at_the_fermi_level_per_eV_per_atom_of_its_element": {"Ba 5d": 0.079, "Cu 3d": 0.52, "Co 3d": 0.94, "Se 4p": 0.65}}, "ground_state": {"method": "r²SCAN", "program": "our DFT code", "energy_above_hull_meV_per_atom": 69, "magnetic_order": "ferromagnetic"}, "notes_on_the_results": {"notes": ["Within 1.5 eV of the Fermi level the density of states, per eV and atom and averaged over about 0.1 eV, is highest (1.11) at −1.25 eV. Within 1.5 eV of the Fermi level it is lowest (0.016) at +0.85 eV."]}, "run_times": {"this_property": ["Our DFT code, r²SCAN single point with density of states, 2 runs (16 atoms, 196 k-points, 1,008-point k-mesh for the density of states, spin-polarised): 4.5 to 10 min each on 16 vCPUs.", "Of these, the runs added for the analysis of the shells (methods run: r²SCAN) used 72 vCPU-minutes.", "Of these, the runs added for the analysis of the Fermi level (methods run: r²SCAN) used 2.7 vCPU-hours.", "A calculation may also rest on runs that weren't added for it."]}}